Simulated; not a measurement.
{"formula": "Ca4Al6O12(SO4)", "space_group": "I-4", "property": "electronic permittivity and Born charges", "method": {"name": "HSE06 perturbation theory, with the ions held, on the structure from r²SCAN", "program": "dft", "known_error": "In our tests of HSE06 on 19 crystals without moments, the electronic permittivity was typically 2% from the measured one, and at worst 35% too low."}, "notes": ["The indices and the reflectance, at normal incidence, hold well below the gap and above the vibrations, and the polarisability is by Clausius and Mossotti's relation. A single permittivity is a mean over directions, and the single index and the reflectance follow from the mean electronic permittivity. The principal indices are listed lowest first, and the birefringence is their spread.", "Tensors have x along a and y in the plane of a and b, and a Born tensor is that of the atom at its site's listed position, with a row for each direction of the field. An element's sites are numbered in the structure's order.", "The structure's stability wasn't tested in HSE06.", "The remaining notes are on the crystal's structure and ground state.", "The gap in r²SCAN is typically 20 to 30% too narrow, by our tests."], "structure": {"cell": {"a": 9.232, "c": 9.31}, "sites": [["Ca", "8g", 0.2032, 0.2689, 0.0317], ["Al", "2a", 0, 0, 0], ["Al", "2b", 0, 0, 0.5], ["Al", "8g", 0.0131, 0.2489, 0.7458], ["S", "2c", 0, 0.5, 0.25], ["O", "8g", 0.0156, 0.3697, 0.1585], ["O", "8g", 0.0283, 0.841, 0.9057], ["O", "8g", 0.0701, 0.1474, 0.5978], ["O", "8g", 0.1477, 0.663, 0.7008]], "relaxed_in": "r²SCAN", "starting_structure": "a calculated one from the Alexandria database"}, "values": {"electronic_permittivity": 2.4, "refractive_index": 1.55, "principal_refractive_indices": [1.547, 1.548, 1.548], "birefringence": 0.001, "reflectance_below_the_gap": 0.046, "electronic_polarisability_Å3_per_formula_unit": 30.1, "electronic_permittivity_tensor": [[2.4, 0, 0], [0, 2.4, 0], [0, 0, 2.39]], "born_charges_e": [{"site": "Ca", "mean": 2.32, "tensor": [[2.37, 0.16, 0.17], [0.08, 2.28, -0.09], [0.11, -0.12, 2.32]]}, {"site": "Al1", "mean": 2.47, "tensor": [[2.57, 0, 0], [0, 2.57, 0], [0, 0, 2.29]]}, {"site": "Al2", "mean": 2.5, "tensor": [[2.56, -0.02, 0], [0.02, 2.56, 0], [0, 0, 2.38]]}, {"site": "Al3", "mean": 2.47, "tensor": [[2.54, -0.01, 0.01], [-0.02, 2.32, 0.03], [0, 0.04, 2.55]]}, {"site": "S", "mean": 3.62, "tensor": [[3.59, -0.21, 0], [0.21, 3.59, 0], [0, 0, 3.68]]}, {"site": "O1", "mean": -1.52, "tensor": [[-1.18, 0.3, 0.26], [0.26, -1.86, -0.74], [0.27, -0.72, -1.53]]}, {"site": "O2", "mean": -1.82, "tensor": [[-1.79, -0.01, -0.06], [-0.02, -1.82, -0.49], [-0.06, -0.48, -1.87]]}, {"site": "O3", "mean": -1.79, "tensor": [[-1.76, -0.18, 0.11], [-0.18, -1.82, -0.51], [0.1, -0.53, -1.8]]}, {"site": "O4", "mean": -1.8, "tensor": [[-1.89, 0.51, 0.09], [0.52, -1.75, 0.08], [0.13, 0.06, -1.76]]}]}, "measured": ["Measured on Ca4Al6O12(SO4) (cubic, distorted sodalite type, I4132): refractive index 1.569 (at 589 nm).", "Measured on Ca4Al6(SO4)O12 (ye'elimite, I4132): refractive index 1.568 (at 589 nm)."], "ground_state": {"method": "r²SCAN", "program": "dft", "energy_above_hull_meV_per_atom": 18, "magnetic_order": "none"}, "notes_on_the_results": {"notes": ["The remaining notes are on the crystal's structure and ground state.", "Another structure of this formula, one from the Materials Project in space group Aem2, lies 8 meV per atom below the crystal."]}, "run_times": {"this_property": ["HSE06 single point (27 atoms, 2×2×2 k-mesh): 10 s on 16 vCPUs (AMD EPYC).", "HSE06 DFPT permittivity and Born charges with their ground state (27 atoms, 2×2×2 k-mesh, further k-points of its own for the field's response): 45 s on 16 vCPUs (AMD EPYC).", "Together these used 15 vCPU-minutes."]}}